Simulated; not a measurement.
{"series": "added O, on bare NbN(100)", "what_changes": "the coverage", "about": "These values are gathered from the members' own records, and the series may have further members that aren't given here. A pair of members is compared in the methods that have both. The methods disagree on it if two put it in opposite orders, each by more than any stated margin, and it's otherwise too close to tell if one is within that margin. Signs are counted likewise. A percentage is null where the mean size is within the margin. Agreement between methods doesn't show that they're right.", "quantities": [{"quantity": "the mean energy of 1/2 O₂(g) → O(surface), in eV", "methods_and_checks": ["r²SCAN+rVV10, on the lowest structures that a search on learned potentials and DFT's relaxations found. A mean or a change counts from the starting surface. RPBE and rev-vdW-DF2 are single points on the r²SCAN+rVV10 structures and lattice, and of those only rev-vdW-DF2 has dispersion. The cell keeps the untreated lattice, so a modified layer can be strained. Energies have no zero-point, thermal or spin–orbit terms, and none is a barrier. These values haven't been checked against measurements."], "members": [{"member": "1.3 per nm², or 1/8 for each (1×1) cell of the unreconstructed face", "note": "Back bonds broken in the cell: 1. Added atoms that lie beneath a neighbour: 0.", "r²SCAN+rVV10": -3.58, "RPBE": -3.21, "rev-vdW-DF2": -3.37}, {"member": "2.6 per nm², or 1/4 for each (1×1) cell of the unreconstructed face", "note": "Back bonds broken in the cell: 2. Added atoms that lie beneath a neighbour: 0.", "r²SCAN+rVV10": -3.61, "RPBE": -3.23, "rev-vdW-DF2": -3.41}, {"member": "5.2 per nm², or 1/2 for each (1×1) cell of the unreconstructed face", "note": "Back bonds broken in the cell: 4. Added atoms that lie beneath a neighbour: 0.", "r²SCAN+rVV10": -3.63, "RPBE": -3.24, "rev-vdW-DF2": -3.43}, {"member": "7.7 per nm², or 3/4 for each (1×1) cell of the unreconstructed face", "note": "Back bonds broken in the cell: 14. Added atoms that lie beneath a neighbour: 0. Atoms other than H, N, O, S and halogens that lie over 1.2 Å from the starting places that they best match: 4 Nb (up to 2.9 Å; 2 lifted by over 1.5 Å, and at most 2.0). Its own record lists a doubt.", "r²SCAN+rVV10": -3.65, "RPBE": -3.2, "rev-vdW-DF2": -3.4}, {"member": "10.3 per nm², or 1 for each (1×1) cell of the unreconstructed face", "note": "Back bonds broken in the cell: 12. Added atoms that lie beneath a neighbour: 0. Atoms other than H, N, O, S and halogens that lie over 1.2 Å from the starting places that they best match: 4 Nb (up to 2.0 Å). New bonds among the surface's own atoms: 4 Nb–N. Its own record lists a doubt.", "r²SCAN+rVV10": -3.71, "RPBE": -3.08, "rev-vdW-DF2": -3.47}, {"member": "15.5 per nm², or 3/2 for each (1×1) cell of the unreconstructed face", "note": "Back bonds broken in the cell: 25. Added atoms that lie beneath a neighbour: 1. Atoms other than H, N, O, S and halogens that lie over 1.2 Å from the starting places that they best match: 5 Nb (up to 5.4 Å; 5 lifted by over 1.5 Å, and at most 4.7). Its own record lists a doubt.", "r²SCAN+rVV10": -3.56, "RPBE": -3.13, "rev-vdW-DF2": -3.33}, {"member": "20.6 per nm², or 2 for each (1×1) cell of the unreconstructed face", "note": "Back bonds broken in the cell: 30. Added atoms that lie beneath a neighbour: 8. Atoms other than H, N, O, S and halogens that lie over 1.2 Å from the starting places that they best match: 8 Nb (up to 5.9 Å; 8 lifted by over 1.5 Å, and at most 5.6). With so many moved, another matching of the atoms could give far fewer broken and new bonds. The added atoms have parted a group of 32 of its own atoms from the rest, so which atom came from where is unsure. Its own record lists a doubt.", "r²SCAN+rVV10": -3.58, "RPBE": -3.12, "rev-vdW-DF2": -3.35}], "agreement": {"margin": 0.03, "all methods": {"on_each_member's_sign": {"agree": 7, "disagree": 0}, "on_each_pair's_order": {"agree": 5, "disagree": 6, "too_close_to_tell": 10}}, "RPBE against r²SCAN+rVV10": {"on_each_member's_sign": {"agree": 7, "disagree": 0}, "on_each_pair's_order": {"agree": 5, "disagree": 6, "too_close_to_tell": 10}, "mean_difference": 0.444, "mean_absolute_difference_as_percent_of_the_mean_size": 12.3, "mean_absolute_difference_in_changes_between_members_as_percent_of_their_mean_size": 156.3}, "rev-vdW-DF2 against r²SCAN+rVV10": {"on_each_member's_sign": {"agree": 7, "disagree": 0}, "on_each_pair's_order": {"agree": 12, "disagree": 0, "too_close_to_tell": 9}, "mean_difference": 0.223, "mean_absolute_difference_as_percent_of_the_mean_size": 6.2, "mean_absolute_difference_in_changes_between_members_as_percent_of_their_mean_size": 39.1}}}, {"quantity": "the change of the work function, in eV", "methods_and_checks": ["r²SCAN+rVV10, on the lowest structures that a search on learned potentials and DFT's relaxations found. A mean or a change counts from the starting surface. RPBE and rev-vdW-DF2 are single points on the r²SCAN+rVV10 structures and lattice, and of those only rev-vdW-DF2 has dispersion. The cell keeps the untreated lattice, so a modified layer can be strained. Energies have no zero-point, thermal or spin–orbit terms, and none is a barrier. These values haven't been checked against measurements. A rebuilt layer's shift of levels depends on the structure that its search ended in, which all the methods share. In 76 such layers a second search moved it by a mean 22% (0.24 eV) in r²SCAN+rVV10, and by up to 2 eV, with a change of sign. It moved 78 plain overlayers' shifts by a mean 4%, and seven of those by 0.05 to 0.5 eV."], "members": [{"member": "1.3 per nm², or 1/8 for each (1×1) cell of the unreconstructed face", "r²SCAN+rVV10": 0.81, "RPBE": 0.8, "rev-vdW-DF2": 0.75}, {"member": "2.6 per nm², or 1/4 for each (1×1) cell of the unreconstructed face", "r²SCAN+rVV10": 1.57, "RPBE": 1.55, "rev-vdW-DF2": 1.45}, {"member": "5.2 per nm², or 1/2 for each (1×1) cell of the unreconstructed face", "r²SCAN+rVV10": 2.92, "RPBE": 2.85, "rev-vdW-DF2": 2.69}, {"member": "7.7 per nm², or 3/4 for each (1×1) cell of the unreconstructed face", "note": "Its own record lists a doubt.", "r²SCAN+rVV10": 0.78, "RPBE": 0.79, "rev-vdW-DF2": 0.65}, {"member": "10.3 per nm², or 1 for each (1×1) cell of the unreconstructed face", "note": "Its own record lists a doubt.", "r²SCAN+rVV10": 2.19, "RPBE": 2.12, "rev-vdW-DF2": 1.98}, {"member": "15.5 per nm², or 3/2 for each (1×1) cell of the unreconstructed face", "note": "Its own record lists a doubt.", "r²SCAN+rVV10": 2.7, "RPBE": 2.66, "rev-vdW-DF2": 2.49}, {"member": "20.6 per nm², or 2 for each (1×1) cell of the unreconstructed face", "note": "Its own record lists a doubt.", "r²SCAN+rVV10": 1.18, "RPBE": 1.21, "rev-vdW-DF2": 1.06}], "agreement": {"margin": 0.03, "all methods": {"on_each_member's_sign": {"agree": 7, "disagree": 0}, "on_each_pair's_order": {"agree": 20, "disagree": 0, "too_close_to_tell": 1}}, "RPBE against r²SCAN+rVV10": {"on_each_member's_sign": {"agree": 7, "disagree": 0}, "on_each_pair's_order": {"agree": 20, "disagree": 0, "too_close_to_tell": 1}, "mean_difference": -0.0243, "mean_absolute_difference_as_percent_of_the_mean_size": 2.1, "mean_absolute_difference_in_changes_between_members_as_percent_of_their_mean_size": 4.4}, "rev-vdW-DF2 against r²SCAN+rVV10": {"on_each_member's_sign": {"agree": 7, "disagree": 0}, "on_each_pair's_order": {"agree": 20, "disagree": 0, "too_close_to_tell": 1}, "mean_difference": -0.154, "mean_absolute_difference_as_percent_of_the_mean_size": 8.9, "mean_absolute_difference_in_changes_between_members_as_percent_of_their_mean_size": 7.0}}}, {"quantity": "the energy to take off NbO(g), in eV", "methods_and_checks": ["r²SCAN+rVV10. Each value is one local removal from the lowest structure that a search found, with ligands from within 5 Å. What stays behind was only relaxed, so a value is an upper bound, and can jump by several eV between members with the atom that was within reach and how well its hole heals. All the methods share those structures, so their agreement doesn't make such a jump a trend in etching. None has been checked against a measurement. RPBE and rev-vdW-DF2 are single points on the r²SCAN+rVV10 structures and lattice, and of those only rev-vdW-DF2 has dispersion. The cell keeps the untreated lattice, so a modified layer can be strained. Energies have no zero-point, thermal or spin–orbit terms, and none is a barrier."], "members": [{"member": "1.3 per nm², or 1/8 for each (1×1) cell of the unreconstructed face", "note": "Bonds cut: 4 Nb–N. It had 1 of its 1 ligand already.", "r²SCAN+rVV10": 7.39, "RPBE": 6.13, "rev-vdW-DF2": 7.46}, {"member": "2.6 per nm², or 1/4 for each (1×1) cell of the unreconstructed face", "note": "Bonds cut: 4 Nb–N. It had 1 of its 1 ligand already.", "r²SCAN+rVV10": 7.09, "RPBE": 5.79, "rev-vdW-DF2": 7.16}, {"member": "5.2 per nm², or 1/2 for each (1×1) cell of the unreconstructed face", "note": "Bonds cut: 5 Nb–N. It had 1 of its 1 ligand already.", "r²SCAN+rVV10": 7.05, "RPBE": 5.7, "rev-vdW-DF2": 7.12}, {"member": "15.5 per nm², or 3/2 for each (1×1) cell of the unreconstructed face", "note": "Bonds cut: 1 Nb–N and 4 Nb–O. It had 1 of its 1 ligand already. Its own record lists a doubt.", "r²SCAN+rVV10": 7.19, "RPBE": 6.16, "rev-vdW-DF2": 7.13}], "agreement": {"margin": 0.03, "all methods": {"on_each_member's_sign": {"agree": 4, "disagree": 0}, "on_each_pair's_order": {"agree": 3, "disagree": 0, "too_close_to_tell": 3}}, "RPBE against r²SCAN+rVV10": {"on_each_member's_sign": {"agree": 4, "disagree": 0}, "on_each_pair's_order": {"agree": 5, "disagree": 0, "too_close_to_tell": 1}, "mean_difference": -1.23, "mean_absolute_difference_as_percent_of_the_mean_size": 17.2, "mean_absolute_difference_in_changes_between_members_as_percent_of_their_mean_size": 89.3}, "rev-vdW-DF2 against r²SCAN+rVV10": {"on_each_member's_sign": {"agree": 4, "disagree": 0}, "on_each_pair's_order": {"agree": 4, "disagree": 0, "too_close_to_tell": 2}, "mean_difference": 0.0375, "mean_absolute_difference_as_percent_of_the_mean_size": 0.9, "mean_absolute_difference_in_changes_between_members_as_percent_of_their_mean_size": 34.8}}}, {"quantity": "the energy to take off NO(g), in eV", "methods_and_checks": ["r²SCAN+rVV10. Each value is one local removal from the lowest structure that a search found, with ligands from within 5 Å. What stays behind was only relaxed, so a value is an upper bound, and can jump by several eV between members with the atom that was within reach and how well its hole heals. All the methods share those structures, so their agreement doesn't make such a jump a trend in etching. None has been checked against a measurement. RPBE and rev-vdW-DF2 are single points on the r²SCAN+rVV10 structures and lattice, and of those only rev-vdW-DF2 has dispersion. The cell keeps the untreated lattice, so a modified layer can be strained. Energies have no zero-point, thermal or spin–orbit terms, and none is a barrier."], "members": [{"member": "1.3 per nm², or 1/8 for each (1×1) cell of the unreconstructed face", "note": "Bonds cut: 5 Nb–N and 1 Nb–O. It had none of its 1 ligand, and took 1 from other atoms.", "r²SCAN+rVV10": 7.36, "RPBE": 6.1, "rev-vdW-DF2": 6.93}, {"member": "2.6 per nm², or 1/4 for each (1×1) cell of the unreconstructed face", "note": "Bonds cut: 5 Nb–N and 1 Nb–O. It had none of its 1 ligand, and took 1 from other atoms. With the rest in its lowest known form it would be 6.44 eV in r²SCAN+rVV10.", "r²SCAN+rVV10": 7.35, "RPBE": 6.1, "rev-vdW-DF2": 6.95}, {"member": "5.2 per nm², or 1/2 for each (1×1) cell of the unreconstructed face", "note": "Bonds cut: 5 Nb–N and 1 Nb–O. It had none of its 1 ligand, and took 1 from other atoms.", "r²SCAN+rVV10": 7.5, "RPBE": 6.25, "rev-vdW-DF2": 7.09}, {"member": "7.7 per nm², or 3/4 for each (1×1) cell of the unreconstructed face", "note": "Bonds cut: 3 Nb–N and 2 Nb–O. It had none of its 1 ligand, and took 1 from other atoms. Its own record lists a doubt.", "r²SCAN+rVV10": 9.39, "RPBE": 7.91, "rev-vdW-DF2": 8.81}, {"member": "10.3 per nm², or 1 for each (1×1) cell of the unreconstructed face", "note": "Bonds cut: 5 Nb–N and 2 Nb–O. It had none of its 1 ligand, and took 1 from other atoms. Its own record lists a doubt.", "r²SCAN+rVV10": 7.73, "RPBE": 6.29, "rev-vdW-DF2": 7.34}, {"member": "15.5 per nm², or 3/2 for each (1×1) cell of the unreconstructed face", "note": "Bonds cut: 5 Nb–N and 1 Nb–O. It had none of its 1 ligand, and took 1 from other atoms. With the rest in its lowest known form it would be 6.53 eV in r²SCAN+rVV10. Its own record lists a doubt.", "r²SCAN+rVV10": 6.71, "RPBE": 5.31, "rev-vdW-DF2": 6.32}, {"member": "20.6 per nm², or 2 for each (1×1) cell of the unreconstructed face", "note": "Bonds cut: 4 Nb–N and 2 Nb–O. It had none of its 1 ligand, and took 1 from other atoms. Its own record lists a doubt.", "r²SCAN+rVV10": 7.08, "RPBE": 5.8, "rev-vdW-DF2": 6.58}], "agreement": {"margin": 0.03, "all methods": {"on_each_member's_sign": {"agree": 7, "disagree": 0}, "on_each_pair's_order": {"agree": 20, "disagree": 0, "too_close_to_tell": 1}}, "RPBE against r²SCAN+rVV10": {"on_each_member's_sign": {"agree": 7, "disagree": 0}, "on_each_pair's_order": {"agree": 20, "disagree": 0, "too_close_to_tell": 1}, "mean_difference": -1.34, "mean_absolute_difference_as_percent_of_the_mean_size": 17.6, "mean_absolute_difference_in_changes_between_members_as_percent_of_their_mean_size": 12.8}, "rev-vdW-DF2 against r²SCAN+rVV10": {"on_each_member's_sign": {"agree": 7, "disagree": 0}, "on_each_pair's_order": {"agree": 20, "disagree": 0, "too_close_to_tell": 1}, "mean_difference": -0.443, "mean_absolute_difference_as_percent_of_the_mean_size": 5.8, "mean_absolute_difference_in_changes_between_members_as_percent_of_their_mean_size": 8.6}}}, {"quantity": "the energy to take off NbO₂(g), in eV", "methods_and_checks": ["r²SCAN+rVV10. Each value is one local removal from the lowest structure that a search found, with ligands from within 5 Å. What stays behind was only relaxed, so a value is an upper bound, and can jump by several eV between members with the atom that was within reach and how well its hole heals. All the methods share those structures, so their agreement doesn't make such a jump a trend in etching. None has been checked against a measurement. RPBE and rev-vdW-DF2 are single points on the r²SCAN+rVV10 structures and lattice, and of those only rev-vdW-DF2 has dispersion. The cell keeps the untreated lattice, so a modified layer can be strained. Energies have no zero-point, thermal or spin–orbit terms, and none is a barrier."], "members": [{"member": "2.6 per nm², or 1/4 for each (1×1) cell of the unreconstructed face", "note": "Bonds cut: 4 Nb–N and 1 Nb–O. It had 1 of its 2 ligands, and took 1 from other atoms.", "r²SCAN+rVV10": 7.07, "RPBE": 5.41, "rev-vdW-DF2": 6.67}, {"member": "5.2 per nm², or 1/2 for each (1×1) cell of the unreconstructed face", "note": "Bonds cut: 5 Nb–N and 1 Nb–O. It had 1 of its 2 ligands, and took 1 from other atoms.", "r²SCAN+rVV10": 6.88, "RPBE": 5.16, "rev-vdW-DF2": 6.45}, {"member": "7.7 per nm², or 3/4 for each (1×1) cell of the unreconstructed face", "note": "Bonds cut: 2 Nb–N and 2 Nb–O. It had 2 of its 2 ligands already. Its own record lists a doubt.", "r²SCAN+rVV10": 9.87, "RPBE": 7.67, "rev-vdW-DF2": 9.08}, {"member": "10.3 per nm², or 1 for each (1×1) cell of the unreconstructed face", "note": "Bonds cut: 4 Nb–O and 4 Nb–N. It had 2 of its 2 ligands already. With the rest in its lowest known form it would be 7.51 eV in r²SCAN+rVV10. Its own record lists a doubt.", "r²SCAN+rVV10": 9.04, "RPBE": 6.35, "rev-vdW-DF2": 8.42}, {"member": "15.5 per nm², or 3/2 for each (1×1) cell of the unreconstructed face", "note": "Bonds cut: 1 Nb–N and 6 Nb–O. It had 2 of its 2 ligands, but by the net change it left 1 of those behind, and took 1 from other atoms. Its own record lists a doubt.", "r²SCAN+rVV10": 6.45, "RPBE": 4.69, "rev-vdW-DF2": 5.91}, {"member": "20.6 per nm², or 2 for each (1×1) cell of the unreconstructed face", "note": "Bonds cut: 5 Nb–N and 3 Nb–O. It had 1 of its 2 ligands, and took 1 from other atoms. Its own record lists a doubt.", "r²SCAN+rVV10": 7.67, "RPBE": 5.46, "rev-vdW-DF2": 7.18}], "agreement": {"margin": 0.03, "all methods": {"on_each_member's_sign": {"agree": 6, "disagree": 0}, "on_each_pair's_order": {"agree": 15, "disagree": 0}}, "RPBE against r²SCAN+rVV10": {"on_each_member's_sign": {"agree": 6, "disagree": 0}, "on_each_pair's_order": {"agree": 15, "disagree": 0}, "mean_difference": -2.04, "mean_absolute_difference_as_percent_of_the_mean_size": 26.1, "mean_absolute_difference_in_changes_between_members_as_percent_of_their_mean_size": 29.2}, "rev-vdW-DF2 against r²SCAN+rVV10": {"on_each_member's_sign": {"agree": 6, "disagree": 0}, "on_each_pair's_order": {"agree": 15, "disagree": 0}, "mean_difference": -0.545, "mean_absolute_difference_as_percent_of_the_mean_size": 7.0, "mean_absolute_difference_in_changes_between_members_as_percent_of_their_mean_size": 10.6}}}, {"quantity": "the energy to take off Nb(g), in eV", "methods_and_checks": ["r²SCAN+rVV10. Each value is one local removal from the lowest structure that a search found, with ligands from within 5 Å. What stays behind was only relaxed, so a value is an upper bound, and can jump by several eV between members with the atom that was within reach and how well its hole heals. All the methods share those structures, so their agreement doesn't make such a jump a trend in etching. None has been checked against a measurement. RPBE and rev-vdW-DF2 are single points on the r²SCAN+rVV10 structures and lattice, and of those only rev-vdW-DF2 has dispersion. The cell keeps the untreated lattice, so a modified layer can be strained. Energies have no zero-point, thermal or spin–orbit terms, and none is a barrier."], "members": [{"member": "7.7 per nm², or 3/4 for each (1×1) cell of the unreconstructed face", "note": "Bonds cut: 5 Nb–N and 1 Nb–O. Its own record lists a doubt.", "r²SCAN+rVV10": 8.5, "RPBE": 7.61, "rev-vdW-DF2": 9.19}, {"member": "10.3 per nm², or 1 for each (1×1) cell of the unreconstructed face", "note": "Bonds cut: 4 Nb–N and 2 Nb–O. Its own record lists a doubt.", "r²SCAN+rVV10": 9.8, "RPBE": 8.53, "rev-vdW-DF2": 10.38}, {"member": "20.6 per nm², or 2 for each (1×1) cell of the unreconstructed face", "note": "Bonds cut: 5 Nb–N and 1 Nb–O. Its own record lists a doubt.", "r²SCAN+rVV10": 11.02, "RPBE": 9.71, "rev-vdW-DF2": 11.51}], "agreement": {"margin": 0.03, "all methods": {"on_each_member's_sign": {"agree": 3, "disagree": 0}, "on_each_pair's_order": {"agree": 3, "disagree": 0}}, "RPBE against r²SCAN+rVV10": {"on_each_member's_sign": {"agree": 3, "disagree": 0}, "on_each_pair's_order": {"agree": 3, "disagree": 0}, "mean_difference": -1.16, "mean_absolute_difference_as_percent_of_the_mean_size": 11.8, "mean_absolute_difference_in_changes_between_members_as_percent_of_their_mean_size": 16.7}, "rev-vdW-DF2 against r²SCAN+rVV10": {"on_each_member's_sign": {"agree": 3, "disagree": 0}, "on_each_pair's_order": {"agree": 3, "disagree": 0}, "mean_difference": 0.587, "mean_absolute_difference_as_percent_of_the_mean_size": 6.0, "mean_absolute_difference_in_changes_between_members_as_percent_of_their_mean_size": 7.9}}}]}